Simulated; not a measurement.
{"formula": "Cr2C", "space_group": "Pnma", "property": "altermagnetism and spin splitting", "method": {"name": "r²SCAN", "program": "dft", "known_error": "Its classing of a given order agreed with a second analysis for all 137 antiferromagnets in our tests, so it is as sure as the calculated order and structure."}, "notes": ["The remaining notes are on the crystal's structure and ground state.", "r²SCAN puts the magnetic metals Cr, Fe and Co too low in energy beside many of their compounds, so one that has been made can seem unstable, most of all where that element is among its competing phases.", "r²SCAN can give a metal moments that are too large, or that the real one lacks, and can choose the wrong order."], "caution": "The crystal's structure or ground state is in some doubt; see the notes after the results.", "values": {"is_altermagnet": false, "largest_spin_moment_within_a_sphere_μB": 1.31, "best_other_order_less_best_altermagnet_meV_per_magnetic_atom": -53}, "structure": {"cell": {"a": 9.694, "b": 2.847, "c": 4.354}, "sites": [["Cr", "4c", 0.0478, 0.25, 0.2493], ["Cr", "4c", 0.2001, 0.25, 0.7725], ["C", "4c", 0.372, 0.25, 0.011]], "relaxed_in": "r²SCAN", "starting_structure": "a calculated one from the Open Quantum Materials Database"}, "ground_state": {"method": "r²SCAN", "program": "dft", "energy_above_hull_meV_per_atom": 51, "magnetic_order": "antiferromagnetic"}, "notes_on_the_results": {"notes": ["In the calculated order, spins are opposed in all of the Cr1–Cr2 pairs at 2.55 Å and in all at 2.71 Å. An element's sites are numbered as they come in the structure. The real crystal's pattern can be another.", "It isn't an altermagnet, since a translation takes one spin's atoms to the other's, which makes the two spins' bands the same at every k-point. Of the orders that were searched, the best altermagnet lies 53 meV per Cr higher. That compares the best order of each sort on the structure and k-points of the search's rougher runs, and so leaves out what each gains by relaxing.", "The remaining notes are on the crystal's structure and ground state.", "Another structure of this formula, one built by analogy with a form of V₂C, in space group Pbcn, lies 46 meV per atom below the crystal.", "In its magnetic order, a distortion strains the crystal by up to 0.8%, which is averaged out in the structure that is given."]}}